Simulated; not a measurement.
{"formula": "AgZn3", "space_group": "Imm2", "property": "optical response and colour of a metal", "method": {"name": "r²SCAN", "program": "dft", "known_error": "In our tests on 21 metals, its reflectance near 633 nm missed the measured one by 4 percentage points in the median, but by 19 to 28 in copper, TiN and AuAl₂, and in an earlier test by 38 in VN."}, "notes": ["The spectrum is that of independent particles, without local fields or spin–orbit coupling. The free electrons' damping isn't calculated, but taken as 0.1 eV. The transitions between bands are smeared by 0.1 eV, and their lifetimes, which would smooth peaks and dips, are left out.", "A reflectance is a flat surface's at normal incidence, and the colour is that of its mirror reflection in daylight. They and ε are means over polarisations. The film is free-standing and has that mean ε, and the sunlight is AM1.5G. The sphere is far smaller than the wavelength, and a value for a range is a mean over photon energy. The dip is the lowest clear local minimum from 390 to 750 nm, and its place is only rough.", "r²SCAN puts the filled d bands of Ag too high, so any transitions from them begin too low, in a true metal by some tenths of an eV.", "The lowest plasmon is taken as the first energy at which ε₁ rises through zero with an ε₂ under 2, or under 5 if that zero is sharp. The strongest peak of energy loss can lie far higher. Over 8 eV ε₁ often grazes zero, so the plasmon can be many eV wide, and another zero could have counted. Its energy hasn't been tested against measurement."], "values": {"unscreened_plasma_energy_of_free_electrons_eV": 8.87, "least_unscreened_plasma_energy_over_polarisations_eV": 8.69, "polarisation_of_plasmon_and_onset": "none, as they are those of the mean ε", "lowest_plasmon_eV": 11.52, "interband_onset_eV": null, "reflectance_percent": {"450 nm": 75, "550 nm": 67, "633 nm": 63, "650 nm": 62}, "permittivity_at_633_nm": {"ε1": -5.6, "ε2": 28}, "dip_in_reflectance": {"wavelength_nm": 700, "reflectance_percent": 61}, "interband_ε2": {"0.5 eV": 35, "0.75 eV": 15, "1 eV": 12, "1.25 eV": 8.6, "1.5 eV": 12, "2 eV": 28, "3 eV": 13, "5 eV": 2.5}, "plasmonic_quality_−ε1/ε2_at_633_nm": 0.2, "colour_CIELAB": {"L*": 86, "a*": -1, "b*": -6, "C*": 6}, "sunlight_absorbed_by_an_opaque_piece_percent": 24, "daylight_through_a_10_nm_film_percent": 13, "width_of_hyperbolic_range_eV": 0.0, "absorption_of_a_small_sphere_in_water_um2_per_um3": {"400 to 700 nm": 9.0, "700 to 1350 nm": 4.1}, "mean_interband_ε2_from_800_to_2500_nm": 14}, "structure": {"cell": {"a": 2.82, "b": 8.741, "c": 4.822}, "sites": [["Ag", "2a", 0, 0, 0], ["Zn", "2b", 0, 0.5, 0.0015], ["Zn", "4d", 0, 0.2475, 0.3356]], "relaxed_in": "r²SCAN", "starting_structure": "a calculated one from the Alexandria database"}, "ground_state": {"method": "r²SCAN", "program": "dft", "energy_above_hull_meV_per_atom": 7, "magnetic_order": "none"}, "notes_on_the_results": {"notes": ["The free electrons' plasma energy is 8.87 eV (8.9 along a, 8.7 along b and 9.0 along c). With the transitions between bands, the lowest plasmon lies at 11.52 eV, where the mean ε₁ rises through zero and ε₂, with the free electrons' part, is 1.3.", "Up to 8 eV, the mean ε₂ of the transitions between bands has a local peak of 29 at 2.1 eV. It is already over 1 at 0.3 eV, the lowest energy that is looked at, so no onset is given. A clear window, in which it stays under 1 just above the plasmon, is looked for only where the plasmon lies under 5 eV.", "At 633 nm, depending on the polarisation, it reflects 65% along a, 64% along b and 59% along c, a contrast of 6 points.", "Between 0.5 and 5 eV, a small sphere of it in water absorbs with its most prominent peak at 1.69 eV, where its cross-section for each volume is 8.8 μm² per μm³ and ε is −7.9 + 14i for the polarisation that absorbs most. By 5 eV that cross-section has risen further, to 153. The sphere's plasmon needs ε₁ near −3.5 and a small ε₂."]}, "run_times": {"this_property": ["r²SCAN single point with independent-particle optics (4 atoms, 1,080 k-points, 47 bands, k·p interpolation between the k-points): 71 s on 4 vCPUs (Intel Xeon)."]}}